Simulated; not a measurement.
{"series": "Permittivity and gap: rutile TiO₂ with 2 Al for Ti and 1 O vacancy in 16 formula units, in the lowest arrangement found, as a (110) film strained towards the lattice of RuO₂", "what_changes": "the share of the misfit", "about": "These values are gathered from the members' own records, and the series may have further members that aren't given here. A pair of members is compared in the methods that have both. The methods disagree on it if two put it in opposite orders, each by more than any stated margin, and it's otherwise too close to tell if one is within that margin. Signs are counted likewise. A percentage is null where the mean size is within the margin. Agreement between methods doesn't show that they're right.", "quantities": [{"quantity": "1000 over the static permittivity normal to the film", "methods_and_checks": ["DFT in VASP at 0 K, in small ordered cells, from structures that the learned potential PET-MAD proposed. Each functional has its own relaxations. A ferroelectric cell's permittivity is that of one frozen domain. So a dopant or strain that makes it more polar can lower it here, and yet raise it at room temperature, by bringing the Curie point nearer. No such permittivity has a check against measurements. Of the checks against measurements that bear on such cells, r²SCAN+rVV10 passed 1 and missed 4, as the members' records say. It missed the check of changes with doping and alloying. A doped cell is one arrangement in one shape of cell, either of which can decide the sign of a change. Undoped rutile TiO₂ is much too soft here. Its permittivity in r²SCAN+rVV10 is about 270 along a and 440 along c, against a measured 90 and 167 at room temperature, and 115 and 251 at 4 K (Samara and Peercy). So it probably turns polar too readily with strain or dopants. In PBEsol even the stress-free crystal distorts, by its vibration at (½, ½, ¼), which the real one doesn't."], "members": [{"member": "0%", "note": "By formal charges, its ions' shifts give a polarisation in µC/cm² of 7.6 in r²SCAN+rVV10, 10.4 in PBEsol and 7.9 in the LDA. Its own record lists a doubt.", "r²SCAN+rVV10": 7.8, "PBEsol": 6.3, "LDA": 9.8}, {"member": "50%", "note": "By formal charges, its ions' shifts give a polarisation in µC/cm² of 13.8 in r²SCAN+rVV10, 16.7 in PBEsol and 12.9 in the LDA. Its own record lists a doubt.", "r²SCAN+rVV10": 10.5, "PBEsol": 11.5, "LDA": 11.3}, {"member": "100%", "note": "By formal charges, its ions' shifts give a polarisation in µC/cm² of 21.1 in r²SCAN+rVV10, 23.2 in PBEsol and 20.8 in the LDA. Its own record lists a doubt.", "r²SCAN+rVV10": 15.7, "PBEsol": 15.9, "LDA": 16.3}], "agreement": {"margin": 0.4, "all methods": {"on_each_member's_sign": {"agree": 3, "disagree": 0}, "on_each_pair's_order": {"agree": 3, "disagree": 0}}, "PBEsol against r²SCAN+rVV10": {"on_each_member's_sign": {"agree": 3, "disagree": 0}, "on_each_pair's_order": {"agree": 3, "disagree": 0}, "mean_difference": -0.1, "mean_absolute_difference_as_percent_of_the_mean_size": 7.9, "mean_absolute_difference_in_changes_between_members_as_percent_of_their_mean_size": 31.6}, "LDA against r²SCAN+rVV10": {"on_each_member's_sign": {"agree": 3, "disagree": 0}, "on_each_pair's_order": {"agree": 3, "disagree": 0}, "mean_difference": 1.13, "mean_absolute_difference_as_percent_of_the_mean_size": 10.0, "mean_absolute_difference_in_changes_between_members_as_percent_of_their_mean_size": 17.7}}}, {"quantity": "1000 over the mean static permittivity", "methods_and_checks": ["DFT in VASP at 0 K, in small ordered cells, from structures that the learned potential PET-MAD proposed. Each functional has its own relaxations. A ferroelectric cell's permittivity is that of one frozen domain. So a dopant or strain that makes it more polar can lower it here, and yet raise it at room temperature, by bringing the Curie point nearer. No such permittivity has a check against measurements. Of the checks against measurements that bear on such cells, r²SCAN+rVV10 passed 1 and missed 4, as the members' records say. It missed the check of changes with doping and alloying. A doped cell is one arrangement in one shape of cell, either of which can decide the sign of a change. Undoped rutile TiO₂ is much too soft here. Its permittivity in r²SCAN+rVV10 is about 270 along a and 440 along c, against a measured 90 and 167 at room temperature, and 115 and 251 at 4 K (Samara and Peercy). So it probably turns polar too readily with strain or dopants. In PBEsol even the stress-free crystal distorts, by its vibration at (½, ½, ¼), which the real one doesn't."], "members": [{"member": "0%", "note": "By formal charges, its ions' shifts give a polarisation in µC/cm² of 7.6 in r²SCAN+rVV10, 10.4 in PBEsol and 7.9 in the LDA. Its own record lists a doubt.", "r²SCAN+rVV10": 2.7, "PBEsol": 5.8, "LDA": 5.0}, {"member": "50%", "note": "By formal charges, its ions' shifts give a polarisation in µC/cm² of 13.8 in r²SCAN+rVV10, 16.7 in PBEsol and 12.9 in the LDA. Its own record lists a doubt.", "r²SCAN+rVV10": 10.6, "PBEsol": 12.3, "LDA": 9.8}, {"member": "100%", "note": "By formal charges, its ions' shifts give a polarisation in µC/cm² of 21.1 in r²SCAN+rVV10, 23.2 in PBEsol and 20.8 in the LDA. Its own record lists a doubt.", "r²SCAN+rVV10": 14.5, "PBEsol": 14.1, "LDA": 14.1}], "agreement": {"margin": 0.4, "all methods": {"on_each_member's_sign": {"agree": 3, "disagree": 0}, "on_each_pair's_order": {"agree": 3, "disagree": 0}}, "PBEsol against r²SCAN+rVV10": {"on_each_member's_sign": {"agree": 3, "disagree": 0}, "on_each_pair's_order": {"agree": 3, "disagree": 0}, "mean_difference": 1.47, "mean_absolute_difference_as_percent_of_the_mean_size": 18.7, "mean_absolute_difference_in_changes_between_members_as_percent_of_their_mean_size": 29.7}, "LDA against r²SCAN+rVV10": {"on_each_member's_sign": {"agree": 3, "disagree": 0}, "on_each_pair's_order": {"agree": 3, "disagree": 0}, "mean_difference": 0.367, "mean_absolute_difference_as_percent_of_the_mean_size": 12.6, "mean_absolute_difference_in_changes_between_members_as_percent_of_their_mean_size": 26.3}}}, {"quantity": "the permittivity between fields of ±1 MV/cm normal to the film", "methods_and_checks": ["DFT in VASP at 0 K, in small ordered cells, from structures that the learned potential PET-MAD proposed. Each functional has its own relaxations. Of the checks against measurements that bear on such cells, r²SCAN+rVV10 passed none and missed 1, as the members' records say. A doped cell is one arrangement in one shape of cell, either of which can decide the sign of a change."], "members": [{"member": "0%", "note": "Its own record lists a doubt.", "r²SCAN+rVV10": 102.0, "PBEsol": 126.0, "LDA": 88.1}, {"member": "50%", "note": "Its own record lists a doubt.", "r²SCAN+rVV10": 94.1, "PBEsol": 87.1, "LDA": 89.0}, {"member": "100%", "note": "Its own record lists a doubt.", "r²SCAN+rVV10": 63.9, "PBEsol": 63.0, "LDA": 61.5}], "agreement": {"margin": 2.6, "all methods": {"on_each_member's_sign": {"agree": 3, "disagree": 0}, "on_each_pair's_order": {"agree": 2, "disagree": 0, "too_close_to_tell": 1}}, "PBEsol against r²SCAN+rVV10": {"on_each_member's_sign": {"agree": 3, "disagree": 0}, "on_each_pair's_order": {"agree": 3, "disagree": 0}, "mean_difference": 5.37, "mean_absolute_difference_as_percent_of_the_mean_size": 12.3, "mean_absolute_difference_in_changes_between_members_as_percent_of_their_mean_size": 81.4}, "LDA against r²SCAN+rVV10": {"on_each_member's_sign": {"agree": 3, "disagree": 0}, "on_each_pair's_order": {"agree": 2, "disagree": 0, "too_close_to_tell": 1}, "mean_difference": -7.13, "mean_absolute_difference_as_percent_of_the_mean_size": 8.2, "mean_absolute_difference_in_changes_between_members_as_percent_of_their_mean_size": 30.2}}}, {"quantity": "the gap, in eV", "methods_and_checks": ["DFT in VASP at 0 K, in small ordered cells, from structures that the learned potential PET-MAD proposed. Each functional has its own relaxations, but for the hybrids and any G₀W₀, which are on the r²SCAN+rVV10 structures. Of the checks against measurements that bear on such cells, HSE06 passed 1 and missed none, as the members' records say. A doped cell is one arrangement in one shape of cell, either of which can decide the sign of a change."], "members": [{"member": "0%", "note": "Its own record lists a doubt.", "r²SCAN+rVV10": 2.31, "PBEsol": 2.01, "LDA": 1.93, "HSE06": 3.51, "dielectric-dependent hybrid": 3.3}, {"member": "50%", "note": "Its own record lists a doubt.", "r²SCAN+rVV10": 2.39, "PBEsol": 2.05, "LDA": 1.96, "HSE06": 3.58, "dielectric-dependent hybrid": 3.36}, {"member": "100%", "note": "Its own record lists a doubt.", "r²SCAN+rVV10": 2.47, "PBEsol": 2.11, "LDA": 2.04, "HSE06": 3.66, "dielectric-dependent hybrid": 3.47}], "agreement": {"margin": 0.02, "all methods": {"on_each_member's_sign": {"agree": 3, "disagree": 0}, "on_each_pair's_order": {"agree": 3, "disagree": 0}}, "PBEsol against r²SCAN+rVV10": {"on_each_member's_sign": {"agree": 3, "disagree": 0}, "on_each_pair's_order": {"agree": 3, "disagree": 0}, "mean_difference": -0.333, "mean_absolute_difference_as_percent_of_the_mean_size": 13.9, "mean_absolute_difference_in_changes_between_members_as_percent_of_their_mean_size": 37.5}, "LDA against r²SCAN+rVV10": {"on_each_member's_sign": {"agree": 3, "disagree": 0}, "on_each_pair's_order": {"agree": 3, "disagree": 0}, "mean_difference": -0.413, "mean_absolute_difference_as_percent_of_the_mean_size": 17.3, "mean_absolute_difference_in_changes_between_members_as_percent_of_their_mean_size": 31.2}, "HSE06 against r²SCAN+rVV10": {"on_each_member's_sign": {"agree": 3, "disagree": 0}, "on_each_pair's_order": {"agree": 3, "disagree": 0}, "mean_difference": 1.19, "mean_absolute_difference_as_percent_of_the_mean_size": 49.9, "mean_absolute_difference_in_changes_between_members_as_percent_of_their_mean_size": 6.2}, "dielectric-dependent hybrid against r²SCAN+rVV10": {"on_each_member's_sign": {"agree": 3, "disagree": 0}, "on_each_pair's_order": {"agree": 3, "disagree": 0}, "mean_difference": 0.987, "mean_absolute_difference_as_percent_of_the_mean_size": 41.3, "mean_absolute_difference_in_changes_between_members_as_percent_of_their_mean_size": 18.8}}}]}